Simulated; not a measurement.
{"material": "A free film of monoclinic (P2₁/c) Hf0.5Zr0.5O2 with (111) faces, 3 layers of cations thick, at its crystal's own lattice, with 4 × (O replaced by 2 F) on each face of the cell", "series": ["A free film of monoclinic (P2₁/c) Hf0.5Zr0.5O2 with (111) faces, 3 layers of cations thick, at its crystal's own lattice, with both faces ended alike. What changes is the ending.", "A free film of monoclinic (P2₁/c) Hf0.5Zr0.5O2 with (111) faces, at its crystal's own lattice, with 4 × (O replaced by 2 F) on each face of the cell. What changes is the thickness.", "A free film of a compound in the phase monoclinic (P2₁/c) with (111) faces, 3 layers of cations thick, at its crystal's own lattice, with 4 × (O replaced by 2 F) on each face of the cell. What changes is the compound.", "A free film of Hf0.5Zr0.5O2 with faces that come from the fluorite cube's {111}, 3 layers of cations thick, at its crystal's own lattice, with 4 × (O replaced by 2 F) on each face of the cell. What changes is the phase and its face."], "method": "Plane-wave PAW DFT in VASP 6.6.1, with static nuclei and a 600 eV cutoff, on a neutral periodic film of Hf6Zr6O16F16 with 14 Å of vacuum and a dipole correction. It was cut from the crystal's r²SCAN+rVV10 structure (indexed on a cell of 5.107, 5.209 and 5.268 Å at 90.0°, 99.2° and 90.0°), with a face of 7.295 × 7.409 Å at 115.0°. Hf and Zr fill alternate planes, which cross the film. Energies are on a 1×2 k-mesh that is shifted off Γ. Levels are on a 2×2 one with Γ, which can miss a band's edge, and so are HSE06's energies, as differences from r²SCAN+rVV10's. One-shot HSE06 is HSE06's energy and levels on r²SCAN+rVV10's orbitals, without self-consistency. There is no vibrational energy, substrate or electrode. The learned potential PET-MAD, with an electrostatic term of ours, relaxed 1491 arrangements of a face on 1 cut of the crystal, with the inside held, and then 48 whole films. It also relaxed 5 starts made from the forms that like films take at another thickness or strain, in a smaller cell or in a like compound, or from its own with Hf and Zr exchanged. This film comes from such a start. With steps from PET-MAD, r²SCAN+rVV10 relaxed 9 structures, and this is the lowest that keeps the phase. The others ended +0.05, +0.05, +0.32, +0.40, +0.42, +0.42, +0.49 and +0.56 eV from it. No larger cell was searched, and no other phase unless this film or a like one fell into it. Every atom was free, with no symmetry. The other functionals' values are single points on that structure and on its crystal's. By our own marks, a film keeps its phase if at most a twentieth of its middle layers' bonds break, as few are new, and as vectors they lie within 0.42 Å of the crystal's on average. A bond that moves by over 1.2 Å counts as broken.", "known_errors": ["We have no measured energy for this sort of ending.", "The crystals' ionisation energies in HSE06, one-shot or self-consistent, against 9 from photoemission on oxides and GaN: 7% off on average (our mark is 10%), and 3 are too large in size; the changes between them are 71% off (mark 50%), and 24 of 27 go the right way. This missed our marks.", "A search with twice the effort, from another seed, found a lower form, by over 0.02 J/m², in 3 of 34 films with an ending or moved ions that keep their phase. The largest gain was 0.09 J/m², or 8% of their mean surface energy.", "The records give the forms so found, but a film with no such start may have missed as much.", "In PBEsol, Quantum ESPRESSO's energies for each area differ from VASP's by 1.1% on average, in 82 of our bare films.", "On average over the 306 of our bare Hf0.5Zr0.5O2 films that had both, one-shot HSE06 differs from self-consistent HSE06 by 0.2% in the energy for each area, +0.05 eV (+0.6%) in the ionisation energy and +0.13 eV (+2.4%) in the gap."], "doubts": ["Some of these results are doubtful; see the notes after them."], "thickness_at_the_crystal's_density_nm": 0.85, "r²SCAN+rVV10_phase": "Of the 37 bonds that its middle has as cut, it has broken 1, and it has made 0 new. As vectors they lie 0.30 Å from the crystal's. The coordination there is 6.1. So it keeps its phase.", "energies": {"about": "The film's energy over that of its crystal and the gases, for the area of its two faces, so it's their mean. The cell takes up 16 HF and gives off 8 H2O, as free molecules at 0 K.", "surface_energy_J_per_m2": {"r²SCAN+rVV10": -0.868, "r²SCAN": -1.045, "PBEsol": -0.83, "LDA": -0.883, "one-shot HSE06": -0.949, "HSE06": -0.955}, "the_compound's_usual_phase": "monoclinic (P2₁/c)", "the_film's_energy_over_that_phase's_crystal_and_the_gases_meV_per_cation": {"r²SCAN+rVV10": -442.4, "r²SCAN": -532.6, "PBEsol": -423.2, "LDA": -449.9, "one-shot HSE06": -483.5, "HSE06": -486.5}, "coverage": "8.17 × (O replaced by 2 F) per nm²", "energy_of_the_change_from_the_bare_film_eV": {"for": "each (O replaced by 2 F)", "r²SCAN+rVV10": -1.901, "r²SCAN": -1.863, "PBEsol": -1.646, "LDA": -1.869, "one-shot HSE06": -1.703, "HSE06": -1.705, "methods_agree_on_the_sign": "yes"}}, "r²SCAN+rVV10_stress": {"about": "The film's stress beyond its crystal's, as the mean of its two faces. It's positive where a face would shrink, and x is along the cell's first axis.", "surface_stress_N_per_m": {"xx": 0.54, "yy": -0.47, "xy": -0.13}}, "levels_eV": {"the_top's_vacuum_over_the_bottom's": {"r²SCAN+rVV10": -1.1, "r²SCAN": -1.1, "PBEsol": -1.02, "LDA": -1.01, "HSE06": -1.16}, "about_the_edges": "Against the vacuum beside each face. The film's own edges are its last filled and first empty levels, wherever in the film they lie. The crystal's edges are those of the bulk, placed by the mean potential at the middle layers' cations, so they leave out surface states and confinement.", "the_film's_own_edges": {"r²SCAN+rVV10": {"top": {"ionisation_energy": 8.77, "electron_affinity": 3.81}, "bottom": {"ionisation_energy": 9.87, "electron_affinity": 4.9}, "gap": 4.97}, "one-shot HSE06": {"top": {"ionisation_energy": 9.55, "electron_affinity": 3.31}, "bottom": {"ionisation_energy": 10.65, "electron_affinity": 4.41}, "gap": 6.24}, "HSE06": {"top": {"ionisation_energy": 9.62, "electron_affinity": 3.48}, "bottom": {"ionisation_energy": 10.78, "electron_affinity": 4.65}, "gap": 6.13}}, "the_crystal's_edges": {"r²SCAN+rVV10": {"top": {"ionisation_energy": 8.52, "electron_affinity": 4.25}, "bottom": {"ionisation_energy": 9.62, "electron_affinity": 5.35}, "gap": 4.27}, "one-shot HSE06": {"top": {"ionisation_energy": 9.25, "electron_affinity": 3.81}, "bottom": {"ionisation_energy": 10.35, "electron_affinity": 4.9}, "gap": 5.45}, "HSE06": {"top": {"ionisation_energy": 9.32, "electron_affinity": 3.97}, "bottom": {"ionisation_energy": 10.49, "electron_affinity": 5.14}, "gap": 5.35}}, "change_in_the_crystal's_ionisation_energy_from_the_bare_film_as_the_faces'_mean": {"r²SCAN+rVV10": 1.78, "one-shot HSE06": 1.78, "HSE06": 1.92, "methods_agree_on_the_sign": "yes"}}, "r²SCAN+rVV10_structure": {"about": "Coordinations are Hoppe's effective ones, with their weighted bond lengths. An anion's charge is Bader's, with its hydrogens'. A face's anions are those down to 1.2 Å under its outer layer of cations.", "space_group_within_0.05_A": "P1", "its_cut_leaves_two_like_faces": false, "the_crystal": {"coordination": 6.7, "bond_A": 2.134, "bader_charge_e": 2.66, "anions": ["4 O on 3 cations at 2.09 Å, -1.31 e", "4 O on 4 cations at 2.20 Å, -1.36 e"]}, "layers_of_cations_from_the_top": {"coordination": [6.1, 6.1, 6.2], "bond_A": [2.081, 2.098, 2.082], "bader_charge_e": [2.73, 2.69, 2.73]}, "each_face's_anions_and_any_foreign_ones_inside": {"top": ["2 F on 1 cation at 1.89 Å, -0.66 e", "5 F on 2 cations at 2.16 Å, -0.76 e", "4 O on 3 cations at 2.09 Å, -1.31 e"], "bottom": ["3 F on 1 cation at 1.89 Å, -0.66 e", "5 F on 2 cations at 2.12 Å, -0.74 e", "2 O on 3 cations at 2.08 Å, -1.30 e", "1 O on 4 cations at 2.21 Å, -1.35 e"], "inside": ["1 F on 3 cations at 2.31 Å, -0.80 e"]}, "cell_A": [[7.295, 0.0, 0.0], [-3.13, 6.715, 0.0], [0.0, 0.0, 25.6]], "fractional_positions": {"F": "0.7150 0.2776 0.7258; 0.4938 0.7976 0.7212; 0.0320 0.6525 0.7203; 0.9521 0.0400 0.7160; 0.3358 0.0239 0.7005; 0.2591 0.4594 0.6805; 0.5103 0.2892 0.6347; 0.6986 0.6523 0.5894; 0.1838 0.1807 0.4040; 0.8468 0.2589 0.3987; 0.8033 0.8990 0.3759; 0.4386 0.0360 0.3735; 0.9731 0.6429 0.3583; 0.4054 0.5405 0.3551; 0.6459 0.3735 0.3020; 0.7328 0.7841 0.2742", "Zr": "0.6916 0.0543 0.6863; 0.1895 0.1693 0.6551; 0.0212 0.7903 0.5509; 0.5686 0.8640 0.5488; 0.3776 0.4633 0.4384; 0.9362 0.5270 0.4374", "Hf": "0.2248 0.7214 0.6654; 0.9732 0.3096 0.5581; 0.5272 0.3645 0.5519; 0.8967 0.0405 0.4454; 0.3463 0.9663 0.4431; 0.6971 0.6200 0.3332", "O": "0.9132 0.1701 0.6318; 0.5015 0.8763 0.6266; 0.0993 0.8951 0.6258; 0.0882 0.5700 0.5982; 0.2355 0.2699 0.5781; 0.6658 0.1771 0.5562; 0.8846 0.9840 0.5320; 0.3021 0.8730 0.5276; 0.8540 0.5154 0.5169; 0.4762 0.5866 0.5115; 0.4167 0.2351 0.4817; 0.0505 0.3220 0.4790; 0.6093 0.9552 0.4653; 0.0280 0.8448 0.4586; 0.2437 0.6589 0.4313; 0.6659 0.5345 0.4166"}}, "notes_on_the_results": {"doubts": ["It was cut through a plane of cations, which left at least one face grooved or stepped, with its outer plane only partly filled. Its layers here are equal groups of cations in order of their heights as cut, and one may span two planes. It's so thin that our marks say little about its phase.", "It lies on another cut of the crystal than the one that breaks the fewest bonds, on which it ended higher or left its phase. Like films may lie on either cut, and a difference between them can be mainly due to that.", "The bare film that its change counts from lies on another cut of the crystal, so that change includes rearranging the film from one cut to the other."]}, "run_times": ["a crystal's r²SCAN+rVV10 relaxation in VASP, with steps from PET-MAD, 5 runs (12 to 24 atoms): 246 to 776 s each on 16 vCPUs (AMD EPYC, Intel Xeon).", "a search of the faces with the learned potential PET-MAD, 5 runs (36 to 44 atoms): 190 to 639 s each on 16 vCPUs (AMD EPYC, Intel Xeon).", "a film's r²SCAN+rVV10 relaxation in VASP, with steps from PET-MAD, 10 runs (36 to 44 atoms): 540 to 1,508 s each on 16 vCPUs (AMD EPYC, Intel Xeon).", "relaxations with the learned potential PET-MAD, 4 runs (36 to 44 atoms): 20 to 38 s each on 8 vCPUs (AMD EPYC, Intel Xeon).", "a film's single points in VASP, in r²SCAN+rVV10, r²SCAN, PBEsol and the LDA, with Bader's charges by critic2, 2 runs (36 to 44 atoms): 522 to 781 s each on 16 vCPUs (AMD EPYC).", "a film's one-shot HSE06 single point in VASP, after one in r²SCAN+rVV10, 2 runs (36 to 44 atoms): 344 to 828 s each on 16 vCPUs (AMD EPYC).", "a film's HSE06 single point in VASP, after one in r²SCAN+rVV10, 2 runs (36 to 44 atoms): 2,806 to 5,048 s each on 32 vCPUs (AMD EPYC).", "a crystal's single points in VASP, in r²SCAN+rVV10, r²SCAN, PBEsol and the LDA, with Bader's charges by critic2 (12 atoms): 268 s on 8 vCPUs (AMD EPYC).", "a crystal's one-shot HSE06 single point in VASP, after one in r²SCAN+rVV10, 2 runs (12 atoms): 210 to 264 s each on 8 vCPUs (AMD EPYC).", "a crystal's HSE06 single point in VASP, after one in r²SCAN+rVV10, 2 runs (12 atoms): 929 to 1,086 s each on 32 vCPUs (AMD EPYC).", "a crystal's single points in VASP, in r²SCAN+rVV10, r²SCAN, PBEsol and the LDA, with Bader's charges by critic2 (12 atoms): 322 s on 16 vCPUs (AMD EPYC).", "a molecule's r²SCAN+rVV10 relaxation in VASP, and its single points in the other functionals, 2 runs (2 to 3 atoms): 457 to 496 s each on 16 vCPUs (AMD EPYC)."]}